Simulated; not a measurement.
{"formula": "Bi6HfO8(PO4)2", "space_group": "C2", "property": "point defect", "of": {"defect": "Al on Hf's site"}, "method": {"name": "r²SCAN supercell at one k-point, searched from several starting structures in PBEsol, relaxed in VASP, given its energies by single points in our DFT code, corrected for its size, and set against HSE06's band edges", "program": "VASP 6.6.1 for the supercells' structures, with our DFT code for their energies, our DFT code for the band edges and the permittivity, and pydefect 0.10.1 for the correction", "known_error": "Twenty-four acceptors' levels were 0.26 eV from measured ones on average, and mostly too deep, and localised holes were up to 0.8 eV too deep; formation energies were 0.5 eV off for Schottky and Frenkel pairs, nearly all in halides, and a like calculation of neutral oxygen vacancies was 0.8 eV off. All those tests but the oxygen vacancies' had VASP's energies for the supercells, and not our DFT code's. The cells weren't relaxed again in our DFT code, which would usually change the energies only slightly."}, "notes": ["Charges from +1 to −1 were calculated, in a supercell of 75 atoms whose images lie 11.3 Å apart. There, at one mean-value k-point, away from Γ, VASP relaxed nine defect structures with PBEsol, and then, with r²SCAN, the best at each charge that the defect held. A relaxation stops, often at its first step in the second functional, once it is predicted to gain under 4 meV more in the first or 8 meV in the second, and that gain is counted. One that runs out of steps may have up to 50 meV left. The size correction (after Kumagai and Oba) uses a static permittivity of 19 to 47 by axis.", "The remaining notes are on the crystal's structure and ground state.", "With spin–orbit coupling a gap in r²SCAN is usually too narrow, so it needn't be nearer the real one than the gap without."], "caution": "Some of these results are doubtful; see the notes after them.", "values": {"host_band_gap_eV": 4.11, "stable_charges": [1, 0, -1], "transition_levels": [{"charges": "+1/0", "above_valence_band_eV": null, "below_conduction_band_eV": null}, {"charges": "0/-1", "above_valence_band_eV": 0.74, "below_conduction_band_eV": 3.38, "kind": "hole localised at the defect"}], "formation_energy_with_fermi_level_at_valence_band_top_eV": {"+1": null, "0": 1.09, "-1": 1.83}, "formation_energy_with_fermi_level_in_mid_gap_eV": -0.23, "growth_for_these_energies": {"favours_the_defect": "most", "chemical_potentials_from_elements_at_0_K_eV": {"Al": -6.69, "Hf": -9.55}, "in_equilibrium_with": ["O₂ gas at 1000 K and 1 bar", "solid Bi₃O₃(PO₄) (structure by analogy)", "solid Bi₂Al₄O₉ from the Materials Project", "solid BiPO₄ from the Materials Project"]}, "unpaired_electrons": {"+1": null, "0": 1, "-1": 0}}, "structure": {"cell": {"a": 15.581, "b": 5.458, "c": 11.429, "beta": 132.78}, "sites": [["Bi", "4c", 0.0089, 0, 0.3503], ["Bi", "4c", 0.1654, 0.4974, 0.6786], ["Bi", "4c", 0.1799, 0.5556, 0.0174], ["Hf", "2a", 0, 0.9827, 0], ["P", "4c", 0.1326, 0.4794, 0.2774], ["O", "2b", 0, 0.2493, 0.5], ["O", "2b", 0, 0.7638, 0.5], ["O", "4c", 0.0507, 0.6972, 0.166], ["O", "4c", 0.0683, 0.2427, 0.172], ["O", "4c", 0.1383, 0.4644, 0.4144], ["O", "4c", 0.1465, 0.7367, 0.8189], ["O", "4c", 0.1474, 0.2304, 0.8142], ["O", "4c", 0.1529, 0.9294, 0.058], ["O", "4c", 0.2486, 0.5017, 0.318]], "relaxed_in": "r²SCAN", "starting_structure": "a guess, made by putting other elements into another crystal's structure, and relaxing or resizing it with learned potentials"}, "ground_state": {"method": "r²SCAN", "program": "our DFT code", "energy_above_hull_meV_per_atom": 0, "magnetic_order": "none"}, "notes_on_the_results": {"notes": ["Aligned by the mean electrostatic potential, HSE06's valence-band top lies 0.53 eV below r²SCAN's, and its conduction-band bottom 0.22 eV above r²SCAN's, whose gap is 3.36 eV with the supercell's settings. These values leave out spin–orbit coupling, which narrows the ground state's gap by 0.35 eV. Unless it is said below, a deep level stays put while those edges move, so its depth changes by that edge's shift.", "The formation energies and levels are from single points in our DFT code with r²SCAN, at the same k-point, on the structures that VASP relaxed: the perfect cell's and the defect's at charges of +1, 0 and −1, and also as the trapped hole distorts it. The elements' energies are our DFT code's too, as the chemical potentials are. The structures, the spins, the orbitals that decide which states count and the relaxation that follows a capture are VASP's. So are r²SCAN's own gap and band edges above, and the energy by which the perfect crystal traps a carrier, which therefore compares only roughly with the energies here.", "The level (+1/0) isn't settled, since if the localised hole comes out too deep, it comes out too near the valence band. At the level (0/−1) the hole is localised on and around one O (one with 1 Al and 2 Bi neighbours). Its energy is taken from the orbital that it empties, in the distorted cell with that orbital filled, since r²SCAN would spread it out, and moves with the valence-band top from r²SCAN to HSE06. In our tests holes that spread this far over their neighbours came out 0.2 to 0.3 eV too deep in a cell of the usual size.", "At a charge of −1, it has 6 O at 1.83 to 2.11 Å, where Hf had 6 O at 2.01 to 2.15 Å. At a charge of +1, it has 5 O at 1.74 to 1.99 Å, where Hf had 6 O at 2.01 to 2.15 Å (of which 1 O is now 2.56 Å away), and lies 0.3 Å off the site, and one O atom has moved 1.4 Å off its site, and two O have formed a bond of 1.49 Å. At a charge of 0 the defect has the localised hole. 41% of its orbital is on one O, with 18% on one Bi and 18% in all on two more O, up to 4.4 Å away. The first O's bond to Al, of 1.83 Å, lengthens by 0.04 Å, and its 2 bonds to Bi, of 2.18 to 2.33 Å, change by between −0.01 and +0.16 Å.", "The following capture's numbers are only for information, and aren't settled, since the carrier is loosely trapped, and in GaN such a one's emission came out 0.8 eV too low. At a charge of 0 the defect can capture an electron from the conduction-band bottom, which frees 3.38 eV. The atoms then move, by 3.5 amu^½ Å in mass-weighted distance, and give 0.84 eV to phonons, so the emission peaks at 2.53 eV. Of that relaxation, 0.34 eV is the correction for the cell's size, mostly for the ions' polarisation beyond it. The motion and its forces are only those within the cell. By the forces that set off that motion, the phonons' mean energy is 55 meV, and so the Huang–Rhys factor is 15. That makes the band 0.51 eV wide at half its height in the cold, and 0.57 eV at 300 K. The two states' parabolas cross 1.9 eV up, which is the classical barrier to capture without light. Any error in HSE06's gap passes into these energies.", "By this method a hole also traps itself in the perfect crystal, by 0.53 eV, so no more than the rest of its depth binds it to the defect.", "O₂ is taken as no richer than at 1000 K and 1 bar, and all else is at 0 K. With the Fermi level less than 2.28 eV below the conduction-band bottom its energy is below zero, so it would form until it had pushed the Fermi level back.", "The charge 0 is stable by only 0.19 eV, which is within this method's error, so it may not be stable at all. This Al has no valence electron left to give once the defect's charge is −1, so at +1 the further holes are on the host's atoms. Only the nearest neighbours are listed, so longer bonds may be left out. In such a compound of Bi, HSE06's gap may be too wide as well as too narrow, and the levels' depths err with it. The edges' error also passes into the formation energies of charged states, and of those with a shallow or localised carrier.", "With two or more holes, this defect may have a lower structure than the search found, since two O atoms can then bond, and not every pair was tried. So the values that this is likeliest to change aren't given, and the others are for the structures that were found.", "The remaining notes are on the crystal's structure and ground state.", "Without spin–orbit coupling, a wide gap in r²SCAN of an oxide of Bi is typically within about 10% of the measured edge of absorption."]}, "run_times": {"this_property": ["Our DFT code, r²SCAN single point, 6 runs: from 18 s (25 atoms, 24 k-points) to 61 s (75 atoms, 1 k-point, charged cell) on 4 vCPUs, summing to 3.6 min.", "Our DFT code, HSE06 single point with band energies (25 atoms, 24 k-points, bands at 1 k-point): 2.7 min on 16 vCPUs (AMD EPYC).", "Our DFT code, r²SCAN single point with band energies (25 atoms, 72 k-points, bands at 4 k-points): 15 s on 16 vCPUs (AMD EPYC).", "Our DFT code, r²SCAN DFPT Γ-point phonons, permittivity and Born charges with their ground state (25 atoms, 24 k-points, further k-points of its own for the field's response): 1.8 min on 16 vCPUs (AMD EPYC).", "Our DFT code, r²SCAN DFPT Γ-point phonons with their ground state (25 atoms, 120 k-points): 4.3 min on 16 vCPUs (AMD EPYC).", "pydefect, finite-size charge corrections, 15 runs: 2 to 5 s each on 4 vCPUs, summing to 41 s.", "Our DFT code, r²SCAN single point with band energies (25 atoms, 72 k-points, bands at 13 k-points): 2.0 min on 4 vCPUs (Intel Xeon).", "Its runs, timed or not, include those on the perfect crystal, and any on an element, but not those behind its hull of competing phases."]}}